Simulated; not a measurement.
{"formula": "CsBi2", "space_group": "Fd-3m", "property": "relaxed structure and ground state", "method": {"name": "r²SCAN0", "program": "dft", "in_general": "The crystal is relaxed with density functional theory in a plane-wave PAW code, using r²SCAN0, a hybrid of r²SCAN with a quarter of exact exchange, with spin. DFT starts from a learned potential's guess (PET-MAD or PET-OMat) where that lies near the starting structure, and from the starting structure too where the guess goes far. A few collinear magnetic orders are tried wherever a moment survives, and the relaxation keeps the starting symmetry unless such an order lowers it. All this is at 0 K, for perfectly ordered crystals, without zero-point energy, spin–orbit coupling, a Hubbard U or long-range dispersion forces. Here r²SCAN relaxes each crystal first and searches its magnetic orders. r²SCAN0 then relaxes it again on a coarser k-mesh, and its energy is corrected to a finer mesh by the change that r²SCAN shows between the two. In HSE06, where we tested it, that leaves an error of about 2 meV per atom in an insulator, and up to 20 in a metal. Where both functionals give a crystal no moments and a gap of over 0.15 eV, and r²SCAN shows that the coarser mesh displaces its structure, that is corrected in the same way."}, "caution": "Some of these results are doubtful; see the notes after them.", "structure": {"origin_choice": 2, "cell": {"a": 9.726}, "sites": [["Cs", "8a", 0.125, 0.125, 0.125], ["Bi", "16d", 0.5, 0.5, 0.5]], "relaxed_in": "r²SCAN0", "starting_structure": "a calculated one from the Materials Project", "before_relaxation": {"space_group": "Fd-3m", "origin_choice": 2, "cell": {"a": 9.759}, "sites": [["Cs", "8a", 0.125, 0.125, 0.125], ["Bi", "16d", 0.5, 0.5, 0.5]]}}, "values": {"volume_Å3_per_atom": 38.33, "density_g_per_cm3": 7.95, "formation_energy_eV_per_atom": -0.328, "band_gap_eV": 0.0, "magnetic_order": "none"}, "notes_on_the_results": {"notes": ["Relaxed CsBi₂: space group Fd-3m, 6 atoms in the primitive cell, 38.33 Å³ per atom, 7.95 g/cm³", "Neighbours: Cs has 12 Bi at 4.03 Å and 4 Cs at 4.21 Å. Bi has 6 Bi at 3.44 Å and 6 Cs at 4.03 Å.", "Formation energy: −0.328 eV per atom, from bcc Cs (space group Im-3m) and rhombohedral Bi (space group R-3m).", "Magnetism: no moments. No lower state with moments came from a search in r²SCAN.", "r²SCAN0 began from r²SCAN's result, and ran on a coarser k-mesh. Its energy is corrected to a finer mesh by the change that r²SCAN shows between the two, which in a metal leaves it uncertain by 5 to 20 meV per atom. That finer k-mesh (8×8×8) was chosen by PBEsol single points, as the coarsest of those tried that came within 3 meV per atom and 0.03 GPa of a run with 27,000 points. A metal's energy can swing from one mesh to the next, so the next finer ones needn't come as near.", "The structure isn't corrected for r²SCAN0's coarser mesh, on which r²SCAN's pressure is 0.2 GPa too high, so its volume is probably too large, by roughly 1%.", "r²SCAN had relaxed the crystal to 38.85 Å³ per atom.", "Band gap (r²SCAN0): none, so it is a metal."], "on_the_method": {"caveats": ["The structure isn't corrected for r²SCAN0's coarser mesh, on which r²SCAN's pressure is 0.2 GPa too high, so its volume is probably too large, by roughly 1%."]}}, "run_times": {"this_calculation": ["r²SCAN single point, 10 runs: from 4 s (6 atoms, 5×5×5 k-mesh, spin-polarised, light settings) to 20 s (12 atoms, 108 k-points, spin-polarised, light settings) on 4 vCPUs, summing to 87 s.", "r²SCAN relaxation, 3 runs (6 atoms): from 9 s (6×6×6 k-mesh, spin-polarised, 3 steps) to 21 s (8×8×8 k-mesh, 4 steps) on 4 vCPUs, summing to 40 s.", "PBEsol single point, 10 runs (6 atoms): from 4 s (432 k-points) to 2.1 min (29×29×29 k-mesh) on 4 vCPUs (Intel Xeon), summing to 5.0 min.", "r²SCAN0 relaxation (6 atoms, 4×4×4 k-mesh, 4 steps): 70 s on 16 vCPUs (Intel Xeon).", "Together these used 47 vCPU-minutes."]}}